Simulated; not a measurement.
{"formula": "La3Co4Sn13", "space_group": "Pm-3n", "property": "electric field gradients and quadrupole couplings", "method": {"name": "r²SCAN", "program": "dft", "known_error": "In our tests on 74 crystals, 83 quadrupole couplings of various elements lay typically 10% from the measured ones, and within 25% four times in five, though small ones can be far off."}, "notes": ["The gradients are for atoms at rest. Vzz is the tensor's principal value of largest size. A coupling is the size of eQVzz/h, for the isotope's tabulated quadrupole moment Q (Stone, IAEA, INDC(NDS)-0833, 2021). A site's number counts its element's sites in the structure's order.", "Spin–orbit coupling is left out, which can move the gradients at and beside Sn. In our tests it moved some heavy elements' by next to nothing, and Bi's in Bi₂Se₃ by over half.", "The remaining notes are on the crystal's structure and ground state.", "r²SCAN puts the magnetic metals Cr, Fe and Co too low in energy beside many of their compounds, so one that has been made can seem unstable, most of all where that element is among its competing phases. r²SCAN puts grey tin, the reference for Sn, about 0.1 eV per atom too far below white tin, the metal (against the real difference in Mehl et al., arXiv:2010.07168). So a metal's formation energy can be about 0.1 eV too high for each Sn atom, as our fit to measured intermetallics also finds, with a wide scatter. That changes its energy above the hull only where elemental Sn is a competing phase."], "caution": "Some of these results are doubtful; see the notes after them.", "structure": {"cell": {"a": 9.64}, "sites": [["La", "6c", 0.25, 0, 0.5], ["Co", "8e", 0.25, 0.25, 0.25], ["Sn", "2a", 0, 0, 0], ["Sn", "24k", 0, 0.1578, 0.301]], "relaxed_in": "r²SCAN", "starting_structure": "a measured one from the Crystallography Open Database"}, "values": {"sites": {"La": {"Vzz_1e21_V_per_m2": 7.96, "asymmetry": 0.0, "isotope": "139La", "quadrupole_coupling_size_MHz": 39.6, "highest_NQR_line_MHz": 8.49}, "Co": {"Vzz_1e21_V_per_m2": 2.42, "asymmetry": 0.0, "Vzz_axis": "along ⟨111⟩", "isotope": "59Co", "quadrupole_coupling_size_MHz": 24.6, "highest_NQR_line_MHz": 5.27}, "Sn1": {"Vzz_1e21_V_per_m2": 0.0}, "Sn2": {"Vzz_1e21_V_per_m2": 21.8, "asymmetry": 0.49}}}, "ground_state": {"method": "r²SCAN", "program": "dft", "energy_above_hull_meV_per_atom": 25, "magnetic_order": "none"}, "notes_on_the_results": {"notes": ["Among the atoms of Co, Vzz lies along 4 different directions.", "By Löwdin's projections, Co's d orbitals hold 8.06 electrons, and dxy + dx²−y² − (dxz + dyz)/2 − dz² is +0.08, with z along the axis of Vzz. These counts move charge from anions to cations, so they compare only between sites with like neighbours, and to about 0.03 electron. A positive imbalance makes Vzz more positive, but uneven p orbitals, which aren't counted, often outweigh it.", "At La and Sn2, a coarser mesh of k-points may change the gradient by up to a quarter, or by 0.04 × 10²¹ V/m² where it is small."]}, "run_times": {"this_property": ["r²SCAN single point with electric field gradients, 2 runs (40 atoms): 23 s (54 k-points) and 25 s (108 k-points) on 16 vCPUs (AMD EPYC).", "r²SCAN single point (40 atoms, 5×5×5 k-mesh): 39 s on 16 vCPUs (AMD EPYC).", "Together these used 23 vCPU-minutes."]}}